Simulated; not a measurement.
{"material": "amorphous SiO₂/largely crystalline HfO₂ with an oxide layer of 50% Lu and 50% Sc", "family": "dipole layers between amorphous silica and largely crystalline hafnia", "design": {"dopant": "Sc", "codopant": "Lu", "share": 50}, "added_cations_1e14_per_cm2": {"Lu": 3.63, "Sc": 3.63}, "method": "Learned potentials made this structure. NEP89 quenched the two films, and PET-MAD relaxed them, and then, with every mass set to 25 u, melted the middle of the stack at 5000 K, held it at 3200 K for 4.5 ps, cooled it to 1400 K in 9 ps and then to 100 K, and relaxed it. r²SCAN at 500 eV (PAW, Γ point, dipole correction) then relaxed it for up to 12 steps, towards 0.12 eV/Å. Atoms tagged 0 stayed where the potentials put them, and those tagged 2 moved as one body. The undoped stacks' and crystalline oxides' values were calculated beforehand in the DFT code, with the same PAW files. A threshold shift is the vacuum step of a blank, which is the same stack with a layer of HfO₂, less this stack's.", "check_against_measurements": "This method missed its check: for six elements, differences between mean shifts were 0.32 V off, where 0.25 was allowed and predicting no change gives 0.44. That supports a large change's direction, and not its size. The other quantities are unchecked. No measured shift was compared for Lu. Measured with Sc alone, in other stacks: −0.05 V for a whole film of its oxide, with fixed charge taken out (Adachi et al., ECS Transactions 11(4), 157, 2007).", "limits": "There is no silicon channel, gate metal or fixed charge, and the layer was put at the interface by hand. The potentials have no explicit long-range electrostatics. PET-MAD's energies favour large dipoles more than r²SCAN's do, so it probably exaggerates differences between layers. The slab's free faces can set its gap. The melt's height is fixed by an assumed volume for each oxide, which the added thickness mostly repeats.", "note": "This is one small glass. Its step scatters from glass to glass by 0.6 to 1.2 V, depending on the layer, so only the mean of many is a prediction. A state's shares are as the DFT code divides it among the atoms, and another division would give other shares.", "zero_of_the_shifts": "The blank only adds HfO₂ to HfO₂, which should shift nothing, yet its vacuum step lies 0.26 ± 0.05 V from that of the stack with no layer, for an unknown cause. So the zero of these shifts is unsure by about that much, and those from the blank were mostly more negative than the measured ones. This layer's mean shift is negative from the blank and positive from the stack with no layer, so the calculation doesn't show which way it moves a threshold.", "threshold_shift_of_all_cells_V": {"mean": -0.151, "standard_error": 0.079, "cells": 128, "mean_from_the_stack_with_no_layer": 0.113}, "r2SCAN": {"vacuum_step_hafnia_less_silica_eV": -1.466, "slab_gap_eV": 4.116, "highest_filled_state_shares": {"O": 0.88, "Si": 0.01, "Hf": 0.01, "Sc": 0.02, "Lu": 0.08}, "lowest_empty_state_shares": {"O": 0.39, "Si": 0.0, "Hf": 0.61, "Sc": 0.0, "Lu": 0.0}, "threshold_shift_V": -0.537, "largest_force_left_eV_per_angstrom": 0.085, "dopants": {"Lu": {"effective_coordination_number": 4.77, "oxygen_bond_angstrom": 2.173, "share_of_its_oxygens_on_Si": 0.79, "share_of_its_oxygens_on_Hf": 0.32}, "Sc": {"effective_coordination_number": 4.42, "oxygen_bond_angstrom": 2.038, "share_of_its_oxygens_on_Si": 0.47, "share_of_its_oxygens_on_Hf": 0.59}}, "Si_O_Si_bridges": 37, "oxygens_on_one_Si": 22, "O_O_bonds": 0}, "structure_from_the_learned_potentials": {"cell_angstrom": [10.5, 10.5, 30.0], "elements": "O O Si O Si Si Si O O O O Si O O O O O O O Si O Si O Si O Si Si O O Si O Si O O O O O Si O O Si O Si Si O O Si O O O O Si Si O O O Si O Si O O O O O O O O Si O Si Si O Hf O O Hf O Hf O O Hf O Hf O O O O O Hf Hf O O Hf O O O O Hf O O Hf O O O O O O O Hf Hf O O O O Hf O Hf O Hf Hf O O Hf Hf Hf O O Hf O O Hf O Hf O O O O Hf O Hf O O O O Sc Sc O Sc O O O O O Sc Lu Lu O O O O Lu O Lu O", "tags": "01110001101101101001010101101101101111000100010111111011000110001001110122111111122221211221121121211211112212212122222112221121222221112211212111111111111111111111", "positions_angstrom": [[1.367, 3.552, 9.43], [10.164, 3.248, 11.348], [6.888, 4.882, 9.96], [3.806, 5.48, 12.383], [2.68, 0.043, 7.635], [1.785, 3.06, 7.934], [7.221, 2.867, 6.319], [4.605, 0.469, 12.286], [9.074, 10.325, 11.233], [1.906, 1.447, 7.867], [6.579, 9.255, 11.758], [5.006, 9.355, 12.151], [5.672, 4.278, 9.022], [2.426, 9.794, 14.481], [6.155, 4.849, 13.491], [3.459, 10.0, 8.981], [4.855, 3.978, 16.893], [0.466, 3.497, 7.009], [2.461, 7.602, 8.961], [0.27, 3.315, 17.537], [6.526, 1.433, 5.918], [2.557, 9.089, 17.128], [8.234, 2.994, 7.671], [7.507, 10.283, 10.883], [9.153, 5.465, 6.941], [5.232, 4.793, 12.19], [7.636, 2.221, 14.421], [6.089, 9.77, 7.152], [6.847, 1.242, 11.159], [5.69, 1.726, 12.185], [8.081, 5.749, 9.259], [0.189, 10.216, 10.991], [0.872, 1.123, 10.593], [5.876, 3.805, 6.532], [1.676, 10.489, 17.116], [0.807, 9.596, 12.342], [5.98, 5.685, 11.024], [1.066, 2.717, 10.825], [10.291, 7.312, 8.254], [7.688, 7.738, 7.729], [4.943, 3.433, 7.842], [6.384, 9.885, 15.66], [8.811, 6.591, 8.062], [9.366, 3.856, 6.789], [3.839, 0.305, 6.487], [3.968, 8.572, 11.137], [5.399, 0.698, 6.884], [2.222, 2.945, 11.948], [9.333, 5.326, 12.635], [3.323, 2.432, 14.569], [4.136, 9.125, 16.712], [1.167, 9.013, 13.812], [8.882, 3.915, 12.034], [5.242, 8.067, 8.942], [7.724, 3.849, 10.9], [0.55, 2.029, 18.559], [3.756, 8.474, 9.513], [8.5, 3.417, 5.399], [6.584, 8.789, 8.319], [5.106, 3.16, 11.806], [1.439, 7.398, 13.595], [1.533, 9.385, 7.338], [3.312, 3.668, 7.632], [7.314, 9.8, 9.368], [6.239, 1.629, 13.754], [0.505, 9.265, 9.731], [5.182, 1.82, 8.074], [7.781, 10.464, 16.155], [8.475, 2.943, 13.295], [2.041, 2.805, 13.576], [1.046, 8.33, 8.517], [10.121, 4.244, 18.757], [8.353, 9.626, 23.066], [4.855, 0.561, 24.594], [1.262, 6.857, 20.683], [1.366, 0.25, 19.365], [5.934, 6.837, 18.552], [4.797, 5.322, 19.268], [8.213, 9.405, 20.902], [2.847, 9.192, 18.805], [10.103, 2.937, 20.435], [10.1, 5.494, 22.785], [1.348, 4.374, 23.07], [3.103, 0.238, 22.782], [3.101, 5.485, 22.776], [8.317, 6.961, 20.317], [10.103, 0.243, 22.774], [3.089, 4.131, 19.107], [1.37, 5.535, 19.124], [6.603, 6.961, 24.167], [1.351, 0.56, 24.595], [4.852, 6.661, 20.828], [6.13, 2.51, 17.453], [1.348, 3.002, 24.545], [1.187, 1.628, 20.886], [10.1, 2.7, 16.256], [4.848, 3.003, 24.548], [10.165, 7.804, 16.615], [3.1, 2.959, 22.588], [4.751, 9.334, 20.71], [6.849, 2.929, 20.535], [8.35, 5.813, 24.601], [7.685, 1.045, 17.378], [1.294, 4.209, 20.865], [10.474, 7.041, 18.498], [1.469, 9.387, 20.936], [10.101, 8.216, 22.588], [6.602, 8.215, 22.584], [6.577, 7.878, 20.355], [10.102, 6.964, 24.173], [4.852, 5.812, 24.59], [4.764, 8.749, 13.612], [10.103, 2.967, 22.587], [10.105, 9.702, 19.117], [3.103, 6.958, 24.163], [3.102, 8.211, 22.579], [10.104, 1.71, 24.168], [6.604, 0.242, 22.777], [6.603, 1.708, 24.172], [2.92, 2.824, 20.554], [8.522, 1.703, 20.147], [8.353, 0.56, 24.594], [1.352, 9.625, 23.066], [3.102, 1.708, 24.173], [9.993, 8.015, 20.378], [4.883, 3.838, 20.917], [8.352, 8.255, 24.54], [3.085, 7.908, 20.505], [4.851, 8.253, 24.538], [8.354, 3.002, 24.542], [4.852, 4.37, 23.07], [6.603, 5.49, 22.778], [8.352, 4.377, 23.072], [6.002, 1.424, 19.391], [4.767, 1.115, 17.052], [8.424, 4.087, 21.008], [1.354, 8.254, 24.539], [4.853, 9.624, 23.066], [3.298, 1.152, 19.536], [4.749, 10.44, 18.804], [1.354, 5.812, 24.596], [8.666, 9.278, 16.811], [6.597, 2.963, 22.591], [6.486, 3.982, 18.87], [0.231, 5.717, 13.918], [6.159, 8.11, 16.931], [7.104, 6.879, 15.959], [3.105, 4.194, 15.849], [1.515, 4.323, 17.153], [0.884, 1.727, 13.811], [1.698, 7.867, 16.604], [3.123, 6.575, 18.895], [1.67, 4.309, 14.193], [8.223, 10.492, 19.162], [6.159, 5.152, 15.477], [0.293, 0.833, 15.509], [6.526, 9.307, 18.732], [7.135, 3.092, 15.7], [8.482, 0.865, 14.941], [4.056, 5.871, 15.362], [3.538, 6.981, 13.71], [9.943, 6.244, 15.58], [4.382, 0.18, 14.961], [10.453, 9.187, 14.892]]}, "structure_after_r2SCAN": {"cell_angstrom": [10.5, 10.5, 30.0], "elements": "O O Si O Si Si Si O O O O Si O O O O O O O Si O Si O Si O Si Si O O Si O Si O O O O O Si O O Si O Si Si O O Si O O O O Si Si O O O Si O Si O O O O O O O O Si O Si Si O Hf O O Hf O Hf O O Hf O Hf O O O O O Hf Hf O O Hf O O O O Hf O O Hf O O O O O O O Hf Hf O O O O Hf O Hf O Hf Hf O O Hf Hf Hf O O Hf O O Hf O Hf O O O O Hf O Hf O O O O Sc Sc O Sc O O O O O Sc Lu Lu O O O O Lu O Lu O", "tags": "01110001101101101001010101101101101111000100010111111011000110001001110122111111122221211221121121211211112212212122222112221121222221112211212111111111111111111111", "positions_angstrom": [[1.367, 3.552, 9.43], [10.072, 3.354, 11.355], [6.846, 4.936, 9.95], [3.609, 5.597, 12.142], [2.68, 0.043, 7.635], [1.785, 3.06, 7.934], [7.221, 2.867, 6.319], [4.436, 0.603, 12.075], [8.983, 10.334, 11.231], [1.906, 1.447, 7.867], [6.44, 9.368, 11.774], [4.86, 9.505, 12.133], [5.672, 4.278, 9.022], [2.103, 9.967, 14.562], [5.854, 4.93, 13.41], [3.459, 10.0, 8.981], [4.449, 4.274, 16.831], [0.466, 3.497, 7.009], [2.461, 7.602, 8.961], [-0.157, 3.598, 17.453], [6.526, 1.433, 5.918], [2.083, 9.352, 17.09], [8.234, 2.994, 7.671], [7.414, 10.339, 10.876], [9.153, 5.465, 6.941], [5.036, 4.89, 12.038], [7.303, 2.459, 14.365], [6.089, 9.77, 7.152], [6.757, 1.314, 11.094], [5.528, 1.847, 12.021], [8.081, 5.749, 9.259], [0.091, 10.259, 10.939], [0.7, 1.191, 10.519], [5.876, 3.805, 6.532], [1.183, 10.739, 17.081], [0.741, 9.721, 12.306], [5.914, 5.78, 10.958], [0.95, 2.764, 10.811], [10.291, 7.312, 8.254], [7.688, 7.738, 7.729], [4.943, 3.433, 7.842], [5.954, 10.128, 15.653], [8.811, 6.591, 8.062], [9.366, 3.856, 6.789], [3.839, 0.305, 6.487], [3.899, 8.585, 11.142], [5.399, 0.698, 6.884], [2.084, 2.957, 11.96], [9.164, 5.469, 12.537], [3.037, 2.6, 14.589], [3.686, 9.42, 16.752], [0.907, 9.168, 13.815], [8.768, 4.01, 12.02], [5.242, 8.067, 8.942], [7.619, 3.877, 10.895], [0.167, 2.361, 18.519], [3.756, 8.474, 9.513], [8.5, 3.417, 5.399], [6.584, 8.789, 8.319], [4.943, 3.272, 11.599], [1.198, 7.551, 13.603], [1.533, 9.385, 7.338], [3.312, 3.668, 7.632], [7.314, 9.8, 9.368], [5.969, 1.845, 13.618], [0.505, 9.265, 9.731], [5.182, 1.82, 8.074], [7.358, 10.699, 16.125], [8.29, 3.133, 13.326], [1.782, 2.934, 13.564], [1.046, 8.33, 8.517], [9.632, 4.521, 18.645], [7.82, 9.894, 23.01], [4.322, 0.829, 24.537], [0.747, 7.135, 20.613], [0.867, 0.527, 19.326], [5.445, 7.088, 18.51], [4.299, 5.578, 19.22], [7.672, 9.684, 20.86], [2.337, 9.462, 18.773], [9.602, 3.235, 20.363], [9.567, 5.762, 22.728], [0.815, 4.643, 23.014], [2.57, 0.506, 22.726], [2.568, 5.753, 22.719], [7.811, 7.251, 20.289], [9.57, 0.511, 22.718], [2.593, 4.391, 19.024], [0.859, 5.83, 19.051], [6.069, 7.229, 24.11], [0.817, 0.828, 24.538], [4.341, 6.927, 20.782], [5.694, 2.768, 17.4], [0.815, 3.27, 24.488], [0.66, 1.902, 20.845], [9.688, 2.918, 16.193], [4.314, 3.271, 24.492], [9.72, 8.028, 16.516], [2.567, 3.227, 22.532], [4.248, 9.602, 20.665], [6.346, 3.189, 20.49], [7.816, 6.082, 24.544], [7.229, 1.288, 17.333], [0.778, 4.503, 20.795], [9.956, 7.326, 18.438], [0.958, 9.658, 20.891], [9.568, 8.484, 22.531], [6.068, 8.483, 22.527], [6.061, 8.15, 20.31], [9.569, 7.232, 24.116], [4.318, 6.08, 24.533], [4.483, 8.98, 13.594], [9.57, 3.235, 22.53], [9.593, 10.014, 19.097], [2.569, 7.226, 24.107], [2.568, 8.479, 22.523], [9.57, 1.978, 24.112], [6.07, 0.51, 22.72], [6.069, 1.976, 24.116], [2.393, 3.103, 20.483], [8.036, 1.999, 20.08], [7.82, 0.828, 24.538], [0.818, 9.893, 23.009], [2.569, 1.976, 24.116], [9.486, 8.302, 20.314], [4.355, 4.108, 20.862], [7.818, 8.523, 24.484], [2.574, 8.173, 20.456], [4.318, 8.521, 24.481], [7.82, 3.27, 24.486], [4.318, 4.638, 23.013], [6.069, 5.758, 22.722], [7.819, 4.645, 23.016], [5.548, 1.664, 19.343], [4.322, 1.403, 17.017], [7.907, 4.361, 20.95], [0.821, 8.522, 24.482], [4.32, 9.892, 23.01], [2.815, 1.417, 19.512], [4.257, 10.706, 18.757], [0.821, 6.081, 24.54], [8.293, 9.539, 16.73], [6.064, 3.231, 22.535], [5.993, 4.233, 18.833], [-0.05, 5.897, 13.904], [5.646, 8.348, 16.89], [6.623, 7.154, 15.884], [2.717, 4.456, 15.797], [1.057, 4.633, 17.045], [0.603, 1.888, 13.81], [1.245, 8.1, 16.602], [2.627, 6.844, 18.849], [1.385, 4.46, 14.102], [7.7, 10.778, 19.146], [5.768, 5.382, 15.381], [-0.158, 1.025, 15.451], [6.03, 9.558, 18.67], [6.724, 3.303, 15.633], [8.082, 1.076, 14.914], [3.691, 6.085, 15.16], [3.294, 7.146, 13.432], [9.542, 6.452, 15.499], [3.994, 0.436, 14.953], [10.104, 9.36, 14.778]]}, "run_times": ["melt and quench of 2 cells with the learned potential PET-MAD, 64 runs (164 atoms): 2,068 to 5,318 s each on 4 vCPUs (AMD EPYC, Intel Xeon).", "r²SCAN relaxation, 128 runs (164 atoms): 130 to 958 s each on 16 vCPUs (AMD EPYC, Intel Xeon).", "HSE06 single point, 4 runs (164 atoms): 495 to 709 s each on 16 vCPUs (AMD EPYC)."]}